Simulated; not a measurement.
{"formula": "CsMgTiF6", "space_group": "Imma", "property": "refractive index and optical absorption", "method": {"name": "r²SCAN+U by independent particles, moved to HSE06's gap, without excitons, local fields, phonons or spin–orbit coupling", "program": "dft", "known_error": "We have no test on magnets, and in our tests on 54 other crystals with direct gaps over 1.2 eV, it missed the refractive index measured below the gap by 3% on average."}, "notes": ["In a magnet one shift for all transitions is crude, and those within an ion's own shell, which colour many such crystals, are missing.", "The onsets share the error of HSE06's gap. In our tests on 44 magnetic insulators of 3d metals, HSE06 missed the measured gap, mostly an edge of absorption, by 0.7 eV on average, and was usually too wide.", "Coordinates of k are in the reciprocal axes of the conventional cell.", "The remaining notes are on the crystal's structure and ground state.", "In our tests on five chlorides and bromides, the gap in r²SCAN with a U was up to 1.5 eV too narrow. We have tested no fluoride, whose gap may be several eV too narrow.", "r²SCAN+U can choose the wrong magnetic order, or give one to a crystal that really has none.", "A U can give moments to a compound with one d electron that really has none, as it does the metal SrVO₃, and VO₂, whose ions really pair."], "caution": "Some of these results are doubtful; see the notes after them.", "values": {"refractive_index_at_long_wavelengths": 1.47, "electronic_permittivity": 2.17, "refractive_index_at_589_nm": 1.48, "refractive_index_at_589_nm_by_polarisation": {"along a": 1.49, "along b": 1.48, "along c": 1.48}, "birefringence_at_long_wavelengths": 0.011, "birefringence_at_589_nm": 0.01, "abbe_number": 74, "onset_of_direct_absorption_at_1_per_μm_eV": 5.34, "onset_above_band_gap_eV": 2.11, "onset_of_direct_absorption_at_10_per_μm_eV": 8.09, "direct_absorption_at_589_nm_per_μm": 0, "efficiency_of_an_ideal_solar_cell_0.5_μm_thick_by_direct_absorption_percent": 0.2}, "structure": {"cell": {"a": 7.35, "b": 7.438, "c": 10.355}, "sites": [["Cs", "4e", 0, 0.25, 0.6085], ["Mg", "4c", 0.25, 0.25, 0.25], ["Ti", "4a", 0, 0, 0], ["F", "4e", 0, 0.25, 0.3101], ["F", "4e", 0, 0.25, 0.9231], ["F", "16j", 0.1962, 0.0589, 0.1201]], "relaxed_in": "r²SCAN+U (U = 1.4 eV on Ti)", "starting_structure": "a calculated one from the Alexandria database"}, "ground_state": {"method": "r²SCAN+U", "program": "dft", "energy_above_hull_meV_per_atom": 0, "magnetic_order": "ferromagnetic", "kind_of_order_is_decided_in_this_method": false}, "notes_on_the_results": {"notes": ["Every transition is moved up by 1.27 eV, which makes the least direct gap 3.24 eV, as in HSE06. That is also its band gap, to within 0.02 eV.", "The transition across r²SCAN+U's least direct gap, at the zone-boundary point k = (0, 0, 1), is forbidden or nearly so: its Kane energy 2|p|²/m is under 0.01 eV. No transition at that point up to 3.0 eV higher has a mean Kane energy of 1 eV.", "Direct absorption that is under 1 per μm, but can still matter in a thick piece, begins at the least direct gap of 3.24 eV.", "Some polarisation reaches 1 per μm at 3.44 eV, but from 3.48 to 5.26 eV none does, and only at 7.44 eV do they all. By axis, it is first reached at 7.44 eV along a, 3.44 eV along b and 7.35 eV along c. In between, the strongest absorption falls back to 0.00 per μm, at 3.90 eV.", "Up to 10 eV, the mean ε₂, smoothed by 0.1 eV, has peaks of 0.92 at 8.8 eV and 0.89 at 9.5 eV.", "A weaker band lies below the main absorption, and the onset at 1 per μm may be either's.", "The remaining notes are on the crystal's structure and ground state.", "The magnetic order is undecided, since the lowest states are too close to rank with confidence."]}, "run_times": {"this_property": ["HSE06 single point with band energies (18 atoms, 3×3×3 k-mesh, bands at 5 k-points, spin-polarised): 57 s on 16 vCPUs (Intel Xeon).", "r²SCAN+U single point with independent-particle optics (18 atoms, 192 k-points, 96-point k-mesh for the optics, 143 bands, k·p interpolation between the k-points, spin-polarised): 1.7 min on 16 vCPUs (Intel Xeon).", "r²SCAN+U single point with independent-particle optics (18 atoms, 192 k-points, 1 k-point for the optics, 37 empty bands, spin-polarised): 34 s on 16 vCPUs (AMD EPYC).", "Together these used 51 vCPU-minutes."]}}